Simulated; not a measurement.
{"material": "amorphous Al₀.₆B₀.₄O₀.₉₁N₀.₃₉ on Ge", "family": "amorphous insulators on silicon, germanium and other cubic channels", "design": {"channel": "Ge", "host": "Al", "guest": "B", "share": 0.4, "nitrogen": 0.3}, "what": "one cell of amorphous Al₀.₆B₀.₄O₀.₉₁N₀.₃₉", "formula": "Al36B24N24O54", "method": "Quenched from the melt with the learned potential PET-MAD, which also gave the vibrations, and relaxed with its cell in r²SCAN (our DFT code). The gap with vibrations is from one snapshot, so its difference from the gap at rest is noisy. A gap is at Γ. It passes over one filled level for every 20 anions, and up to as many empty ones that are spread over fewer than ten atoms. The optical permittivity is from r²SCAN in VASP.", "check_against_measurements": {"summary": "This method failed its check, against internal photoemission from one group on 12 channels and photoemission from seven groups on silicon. Between channels, a change in the insulator's conduction edge over the channel's valence edge was 0.68 eV off (root mean square), where 0.5 was allowed and predicting no change gives 0.70. A change of insulator was 0.69 eV off for electrons, against 0.64, and 0.87 for holes, against 0.92. Without silica, both were about twice as far off as predicting no change. Against internal photoemission, the conduction edges of insulators other than silica lay 0.5 eV too low on silicon, on average, and 0.5 eV too high on germanium. Barriers for holes were 0.7 eV too high on average, and Al₂O₃'s and HfO₂'s on silicon 0.9 to 2.3 eV too high. Nine of the alloy channels weren't compared, SiGe among them. The channel's gap, which the barrier for electrons subtracts, is unchecked, as are the density, the permittivity and the bonds.", "properties": {}}, "caveats": ["By our own rule, a cell is partly crystallised if its cations' strongest Bragg peak is over half a perfect crystal's. Glassy ones have 0.15 to 0.4 of it, and some lie between.", "The hybrid's gaps of these glasses can miss those of real films by about 2 eV either way. Silica's is 9.9 eV against a measured 8.9 (Afanas'ev and Stesmans, 2000)."], "quench_ps": 13.8, "partly_crystallised": false, "density_g_cm3": 2.493, "optical_permittivity_zz": 2.84, "gap_ev": {"r2scan": 3.75, "hse06": 4.65, "dielectric_dependent_pbe0": 6.264, "dielectric_dependent_pbe0_with_vibrations": 6.036}, "cations": {"Al": {"anions_around": 4.25, "median_bond_angstrom": 1.847}, "B": {"anions_around": 2.958, "median_bond_angstrom": 1.417}}, "largest_force_left_ev_angstrom": 0.043, "structure_from_learned_potential": {"lattice_angstrom": [[11.808, 0.0, 0.0], [0.0, 11.808, 0.0], [0.0, 0.0, 11.808]], "sites_fractional": [["Al", 0.1387, 0.2349, 0.5983], ["O", 0.8321, 0.0339, 0.0144], ["O", 0.6557, 0.7846, 0.5475], ["Al", 0.9185, 0.3437, 0.7974], ["O", 0.5489, 0.6967, 0.9585], ["O", 0.4523, 0.7641, 0.7231], ["N", 0.0029, 0.2322, 0.7056], ["O", 0.103, 0.5068, 0.3494], ["Al", 0.0242, 0.2551, 0.1831], ["Al", 0.7366, 0.8959, 0.6114], ["O", 0.6385, 0.2816, 0.9605], ["N", 0.6146, 0.5589, 0.5722], ["O", 0.839, 0.3446, 0.6714], ["O", 0.2211, 0.5233, 0.9283], ["Al", 0.7936, 0.9695, 0.3712], ["O", 0.2024, 0.1505, 0.0683], ["O", 0.4273, 0.8747, 0.9442], ["Al", 0.1666, 0.4286, 0.8262], ["B", 0.6115, 0.9507, 0.3158], ["O", 0.8535, 0.8532, 0.6927], ["N", 0.1104, 0.6774, 0.8509], ["O", 0.1983, 0.2905, 0.8797], ["Al", 0.2829, 0.8577, 0.9841], ["Al", 0.4687, 0.597, 0.0157], ["B", 0.4205, 0.4482, 0.417], ["Al", 0.2073, 0.9224, 0.3815], ["Al", 0.763, 0.3158, 0.4892], ["Al", 0.11, 0.9486, 0.868], ["O", 0.3168, 0.9474, 0.1123], ["O", 0.079, 0.1408, 0.4939], ["Al", 0.3156, 0.8331, 0.7017], ["O", 0.541, 0.3663, 0.7715], ["Al", 0.875, 0.8855, 0.9729], ["O", 0.8187, 0.4411, 0.4552], ["B", 0.8634, 0.106, 0.11], ["O", 0.6628, 0.734, 0.7695], ["Al", 0.116, 0.2052, 0.959], ["N", 0.2057, 0.3425, 0.513], ["N", 0.0034, 0.4498, 0.862], ["Al", 0.4226, 0.0836, 0.3826], ["B", 0.4957, 0.4661, 0.8249], ["O", 0.0919, 0.6483, 0.4908], ["Al", 0.9718, 0.6012, 0.8832], ["Al", 0.8071, 0.551, 0.3624], ["B", 0.1354, 0.745, 0.532], ["B", 0.902, 0.2569, 0.6326], ["N", 0.5386, 0.5504, 0.1447], ["O", 0.7421, 0.249, 0.3415], ["O", 0.3516, 0.3677, 0.0936], ["N", 0.9789, 0.022, 0.6789], ["N", 0.3482, 0.4166, 0.324], ["Al", 0.1803, 0.0107, 0.1263], ["Al", 0.5028, 0.2649, 0.4964], ["N", 0.9655, 0.1039, 0.1708], ["O", 0.2418, 0.8895, 0.8302], ["O", 0.6495, 0.1182, 0.8437], ["B", 0.6694, 0.7649, 0.4293], ["N", 0.6819, 0.0521, 0.2979], ["B", 0.144, 0.705, 0.7461], ["B", 0.4956, 0.229, 0.2502], ["O", 0.8461, 0.6588, 0.8336], ["N", 0.7761, 0.4308, 0.0231], ["O", 0.1342, 0.8471, 0.4811], ["Al", 0.279, 0.2489, 0.165], ["B", 0.8852, 0.6788, 0.0792], ["O", 0.4755, 0.7525, 0.2585], ["O", 0.437, 0.1618, 0.7556], ["N", 0.4155, 0.3962, 0.537], ["B", 0.0167, 0.1149, 0.7453], ["O", 0.5278, 0.0282, 0.0417], ["B", 0.7637, 0.7388, 0.8353], ["Al", 0.4537, 0.4314, 0.2087], ["B", 0.2073, 0.6347, 0.9268], ["N", 0.6804, 0.8609, 0.3568], ["B", 0.5078, 0.9546, 0.9591], ["B", 0.004, 0.0314, 0.2684], ["N", 0.6715, 0.6495, 0.3842], ["O", 0.2777, 0.0567, 0.4117], ["O", 0.9362, 0.6218, 0.3606], ["Al", 0.7785, 0.3303, 0.2136], ["O", 0.0696, 0.0985, 0.8557], ["O", 0.7602, 0.8287, 0.9074], ["N", 0.1569, 0.2662, 0.2685], ["O", 0.8028, 0.9882, 0.5195], ["O", 0.3138, 0.8373, 0.3328], ["N", 0.5423, 0.1956, 0.3597], ["N", 0.9386, 0.009, 0.3632], ["O", 0.4384, 0.1364, 0.5278], ["B", 0.4221, 0.8424, 0.3015], ["N", 0.4857, 0.9549, 0.3009], ["Al", 0.1613, 0.1413, 0.3675], ["Al", 0.9433, 0.0596, 0.5146], ["O", 0.9564, 0.5864, 0.0386], ["Al", 0.3123, 0.2574, 0.7847], ["Al", 0.6981, 0.5339, 0.1145], ["O", 0.4082, 0.2659, 0.9266], ["O", 0.7818, 0.1927, 0.1112], ["Al", 0.5473, 0.4368, 0.6308], ["N", 0.1263, 0.0093, 0.2708], ["O", 0.9288, 0.7851, 0.0639], ["O", 0.5792, 0.9376, 0.8647], ["O", 0.7799, 0.6571, 0.1153], ["Al", 0.5352, 0.7864, 0.8481], ["Al", 0.7354, 0.1555, 0.9649], ["N", 0.1895, 0.7421, 0.6506], ["Al", 0.1971, 0.3957, 0.3657], ["O", 0.8674, 0.2046, 0.5364], ["N", 0.515, 0.5183, 0.3856], ["N", 0.4496, 0.466, 0.9363], ["O", 0.1382, 0.9259, 0.011], ["Al", 0.5744, 0.6715, 0.6641], ["O", 0.6275, 0.3147, 0.558], ["N", 0.396, 0.1613, 0.2206], ["O", 0.2381, 0.1591, 0.6842], ["Al", 0.9386, 0.4282, 0.0397], ["B", 0.294, 0.3821, 0.588], ["O", 0.0287, 0.2957, 0.0348], ["O", 0.2787, 0.7059, 0.9856], ["Al", 0.549, 0.6308, 0.2791], ["O", 0.5052, 0.5523, 0.7514], ["O", 0.822, 0.2721, 0.8959], ["B", 0.0418, 0.5915, 0.3967], ["O", 0.9232, 0.3641, 0.1921], ["O", 0.3492, 0.9462, 0.623], ["B", 0.7395, 0.3428, 0.9568], ["B", 0.4025, 0.3669, 0.9857], ["B", 0.6021, 0.5682, 0.4561], ["Al", 0.3647, 0.0857, 0.6448], ["B", 0.931, 0.9236, 0.734], ["B", 0.6292, 0.0144, 0.7918], ["Al", 0.5371, 0.2337, 0.8477], ["O", 0.6515, 0.9879, 0.688], ["N", 0.2737, 0.3919, 0.7096], ["O", 0.7387, 0.4721, 0.246], ["O", 0.5465, 0.3135, 0.1921], ["B", 0.6592, 0.162, 0.3328], ["O", 0.9691, 0.9019, 0.8492], ["Al", 0.4366, 0.0225, 0.1607]]}, "structure_after_r2scan": {"lattice_angstrom": [[11.564, 0.296, 0.02], [0.296, 11.829, -0.119], [0.02, -0.119, 11.846]], "sites_fractional": [["Al", 0.1382, 0.233, 0.5991], ["O", 0.8358, 0.0361, 0.0184], ["O", 0.6592, 0.7829, 0.5479], ["Al", 0.9171, 0.3479, 0.7962], ["O", 0.5612, 0.6702, 0.9534], ["O", 0.4535, 0.759, 0.7309], ["N", 0.002, 0.2297, 0.7058], ["O", 0.1015, 0.5159, 0.3587], ["Al", 0.0182, 0.2606, 0.1836], ["Al", 0.739, 0.8948, 0.6092], ["O", 0.6381, 0.2836, 0.9552], ["N", 0.6113, 0.5578, 0.5696], ["O", 0.8378, 0.3519, 0.6691], ["O", 0.218, 0.5167, 0.9341], ["Al", 0.8002, 0.9622, 0.3724], ["O", 0.2032, 0.1492, 0.0676], ["O", 0.4428, 0.857, 0.9638], ["Al", 0.1651, 0.4249, 0.8262], ["B", 0.6182, 0.9471, 0.3145], ["O", 0.8575, 0.854, 0.6942], ["N", 0.1188, 0.6792, 0.8555], ["O", 0.1972, 0.2861, 0.8774], ["Al", 0.2913, 0.8521, 0.9916], ["Al", 0.4503, 0.6004, 0.0094], ["B", 0.418, 0.4466, 0.4151], ["Al", 0.2113, 0.9325, 0.3918], ["Al", 0.7647, 0.3152, 0.4824], ["Al", 0.1125, 0.9482, 0.876], ["O", 0.3209, 0.9458, 0.1166], ["O", 0.0783, 0.1407, 0.4943], ["Al", 0.3179, 0.8343, 0.7048], ["O", 0.5388, 0.3585, 0.7657], ["Al", 0.874, 0.887, 0.9736], ["O", 0.8187, 0.4335, 0.4339], ["B", 0.8622, 0.1102, 0.1142], ["O", 0.6678, 0.7329, 0.7688], ["Al", 0.1163, 0.2065, 0.9587], ["N", 0.2035, 0.3362, 0.5107], ["N", 0.0052, 0.4516, 0.8554], ["Al", 0.4291, 0.0858, 0.3837], ["B", 0.4939, 0.4604, 0.8232], ["O", 0.0793, 0.6654, 0.4947], ["Al", 0.979, 0.6012, 0.8876], ["Al", 0.8002, 0.5498, 0.3512], ["B", 0.1296, 0.7576, 0.5366], ["B", 0.8993, 0.2575, 0.6331], ["N", 0.52, 0.5516, 0.1404], ["O", 0.7434, 0.244, 0.3387], ["O", 0.3488, 0.3666, 0.0911], ["N", 0.9806, 0.0205, 0.6808], ["N", 0.3463, 0.4127, 0.3225], ["Al", 0.1802, 0.0136, 0.1298], ["Al", 0.5063, 0.2624, 0.4993], ["N", 0.9669, 0.1093, 0.1741], ["O", 0.2519, 0.8887, 0.8398], ["O", 0.6538, 0.1094, 0.8484], ["B", 0.6706, 0.7624, 0.4298], ["N", 0.6886, 0.046, 0.2943], ["B", 0.1456, 0.7097, 0.7501], ["B", 0.4982, 0.2303, 0.2505], ["O", 0.8565, 0.6678, 0.8357], ["N", 0.7684, 0.4408, 0.0059], ["O", 0.1329, 0.8589, 0.4868], ["Al", 0.2776, 0.251, 0.1631], ["B", 0.878, 0.6807, 0.0789], ["O", 0.4804, 0.7566, 0.2518], ["O", 0.4424, 0.153, 0.7549], ["N", 0.413, 0.3967, 0.5357], ["B", 0.0183, 0.1132, 0.7458], ["O", 0.5314, 0.0246, 0.0411], ["B", 0.7683, 0.7455, 0.834], ["Al", 0.4474, 0.4315, 0.2031], ["B", 0.2144, 0.6277, 0.9275], ["N", 0.6876, 0.8566, 0.3588], ["B", 0.5101, 0.9491, 0.9609], ["B", 0.0073, 0.0375, 0.2719], ["N", 0.6631, 0.6482, 0.3836], ["O", 0.2838, 0.0657, 0.417], ["O", 0.9237, 0.6279, 0.3652], ["Al", 0.7606, 0.3334, 0.2163], ["O", 0.0709, 0.0978, 0.8576], ["O", 0.7554, 0.8383, 0.9057], ["N", 0.1529, 0.2719, 0.2679], ["O", 0.8063, 0.9841, 0.5199], ["O", 0.3221, 0.8412, 0.3484], ["N", 0.5436, 0.1948, 0.3597], ["N", 0.9422, 0.0086, 0.3634], ["O", 0.4514, 0.1321, 0.5306], ["B", 0.4274, 0.8459, 0.3033], ["N", 0.4901, 0.9555, 0.3005], ["Al", 0.1636, 0.1516, 0.3698], ["Al", 0.9456, 0.0564, 0.5154], ["O", 0.9547, 0.5852, 0.0408], ["Al", 0.3141, 0.2515, 0.7824], ["Al", 0.6824, 0.5452, 0.0972], ["O", 0.4088, 0.2636, 0.9232], ["O", 0.7774, 0.1989, 0.1109], ["Al", 0.5445, 0.4393, 0.6305], ["N", 0.1332, 0.0175, 0.276], ["O", 0.9228, 0.7848, 0.0656], ["O", 0.561, 0.9381, 0.8541], ["O", 0.7704, 0.6622, 0.1126], ["Al", 0.5403, 0.7753, 0.8569], ["Al", 0.7402, 0.1576, 0.9635], ["N", 0.185, 0.7511, 0.6549], ["Al", 0.1936, 0.397, 0.3672], ["O", 0.8642, 0.2025, 0.5384], ["N", 0.5089, 0.5187, 0.3851], ["N", 0.4444, 0.4631, 0.9331], ["O", 0.1392, 0.9213, 0.0183], ["Al", 0.5786, 0.6725, 0.6636], ["O", 0.6309, 0.3161, 0.5549], ["N", 0.4003, 0.1643, 0.2173], ["O", 0.2418, 0.1558, 0.6813], ["Al", 0.9282, 0.4309, 0.0425], ["B", 0.2912, 0.3785, 0.5861], ["O", 0.027, 0.3012, 0.0364], ["O", 0.2977, 0.693, 0.9837], ["Al", 0.5416, 0.6259, 0.2771], ["O", 0.5068, 0.5461, 0.7513], ["O", 0.8262, 0.2698, 0.8924], ["B", 0.0332, 0.602, 0.4028], ["O", 0.908, 0.3681, 0.1903], ["O", 0.3519, 0.9408, 0.6216], ["B", 0.7372, 0.3458, 0.9488], ["B", 0.4003, 0.3658, 0.9822], ["B", 0.596, 0.5689, 0.455], ["Al", 0.3731, 0.0791, 0.6419], ["B", 0.9336, 0.9246, 0.7352], ["B", 0.6252, 0.0106, 0.7914], ["Al", 0.5399, 0.23, 0.8438], ["O", 0.6475, 0.9872, 0.686], ["N", 0.2702, 0.3865, 0.7075], ["O", 0.7236, 0.4811, 0.2325], ["O", 0.5532, 0.3129, 0.1951], ["B", 0.6633, 0.1568, 0.3309], ["O", 0.9714, 0.9036, 0.8514], ["Al", 0.441, 0.0216, 0.1613]]}, "run_times": ["r²SCAN and HSE06 on the channel's crystal in our DFT code (8 atoms): 44 s on 16 vCPUs (Intel Xeon).", "melt, quench and vibrations of the glass with PET-MAD, 6 runs (138 atoms): 2,844 to 3,070 s each on 4 vCPUs (AMD EPYC).", "r²SCAN relaxation of the glass in our DFT code, 6 runs (138 atoms): 166 to 634 s each on 16 vCPUs (AMD EPYC, Intel Xeon).", "levels of the glass in our DFT code, once with HSE06 and twice with dielectric-dependent PBE0, 6 runs (138 atoms): 172 to 246 s each on 16 vCPUs (AMD EPYC, Intel Xeon).", "melt and quench of the insulator on the channel with PET-MAD, 10 runs (268 atoms): 653 to 1,098 s each on 16 vCPUs (Intel Xeon).", "r²SCAN relaxation of the stack in our DFT code, 10 runs (268 atoms): 313 to 1,030 s each on 16 vCPUs (AMD EPYC, Intel Xeon)."]}